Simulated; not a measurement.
{"formula": "C10H9BrN4S", "space_group": "P-1", "property": "band gap", "method": {"name": "HSE06, without phonons or spin–orbit coupling, but for the values that name the coupling", "program": "dft", "known_error": ""}, "notes": ["HSE06's band edges were sought on its k-mesh, at points where the ground state's bands lie at or near their edges, and where its own levels pointed to a narrower gap. So a place that symmetry doesn't fix is usually taken from those bands, and is only rough.", "Coordinates of k are in the reciprocal axes of the conventional cell."], "structure": {"cell": {"a": 6.876, "b": 7.534, "c": 11.411, "alpha": 81.64, "beta": 86.53, "gamma": 68.89}, "sites": [["C", "2i", 0.0131, 0.1146, 0.1548], ["C", "2i", 0.0583, 0.7909, 0.4185], ["C", "2i", 0.0813, 0.6799, 0.0356], ["C", "2i", 0.1068, 0.2857, 0.5956], ["C", "2i", 0.1294, 0.8025, 0.9441], ["C", "2i", 0.2136, 0.5936, 0.1311], ["C", "2i", 0.2608, 0.9687, 0.3766], ["C", "2i", 0.3124, 0.8417, 0.9511], ["C", "2i", 0.3936, 0.6351, 0.1361], ["C", "2i", 0.4433, 0.76, 0.0472], ["H", "2i", 0.0614, 0.3494, 0.9681], ["H", "2i", 0.0559, 0.3963, 0.6545], ["H", "2i", 0.1528, 0.1508, 0.1533], ["H", "2i", 0.1464, 0.3478, 0.5095], ["H", "2i", 0.1787, 0.4944, 0.2001], ["H", "2i", 0.2448, 0.1718, 0.6349], ["H", "2i", 0.3518, 0.9349, 0.8797], ["H", "2i", 0.4156, 0.8509, 0.5391], ["H", "2i", 0.4164, 0.2081, 0.9467], ["N", "2i", 0.0309, 0.9966, 0.76], ["N", "2i", 0.0988, 0.9266, 0.3348], ["N", "2i", 0.1843, 0.745, 0.5077], ["N", "2i", 0.3067, 0.8536, 0.4802], ["S", "2i", 0.3733, 0.1264, 0.3186], ["Br", "2i", 0.4261, 0.4803, 0.7331]], "relaxed_in": "r²SCAN+rVV10", "starting_structure": "a measured one from the Crystallography Open Database"}, "values": {"band_gap_eV": 3.25, "gap_type": "indirect", "valence_top_at": "zone-boundary point k = (0.5, 0.5, 0)", "conduction_bottom_at": "zone-boundary point k = (0.5, 0, 0)", "least_direct_gap_eV": 3.29, "least_direct_gap_at": "near k = (0.48, 0.05, −0.15)", "band_gap_with_spin_orbit_eV": 3.25}, "ground_state": {"method": "r²SCAN+rVV10", "program": "dft", "energy_above_hull_meV_per_atom": 307, "band_gap_eV": 2.49, "magnetic_order": "none"}, "notes_on_the_results": {"notes": ["Spin–orbit coupling doesn't change the gap in r²SCAN on this structure, and so is taken not to change HSE06's."]}, "run_times": {"this_property": ["HSE06 single point with band energies (50 atoms, 18 k-points, bands at 7 k-points): 27 s on 32 vCPUs (Intel Xeon).", "r²SCAN single point, 2 runs (50 atoms): 8 s (18 k-points) and 18 s (80 k-points) on 16 vCPUs (AMD EPYC).", "r²SCAN single point with band energies, 3 runs (50 atoms, 18 k-points): from 17 s (bands at 30 k-points) to 31 s (bands at 87 k-points) on 16 vCPUs, summing to 67 s.", "r²SCAN+SOC single point with band energies (50 atoms, 18 k-points, with a search for the band edges over many further k-points): 24 s on 16 vCPUs (AMD EPYC).", "Together these used 46 vCPU-minutes.", "Of these, the runs added for a study of the band edges with spin–orbit coupling (methods run: r²SCAN, r²SCAN+SOC) used 31 vCPU-minutes.", "A calculation may also rest on runs that weren't added for it."]}}